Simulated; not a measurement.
{"formula": "Cd2TeSe", "space_group": "I-42d", "property": "self-trapping of a carrier as a small polaron", "of": {"carrier": "electron"}, "method": {"name": "r²SCAN+rVV10 supercell at one k-point, searched from several distortions in PBEsol, with the carrier's self-interaction avoided by taking its energy from an orbital of the distorted, neutral cell and its forces from a run with a twentieth of it", "program": "VASP 6.6.1, with our DFT code for the permittivities", "known_error": "In 34 cases in oxides and halides, of which only three were free holes, it agreed with measurement on whether a carrier traps itself."}, "notes": ["A starting distortion around a single atom was calculated for Cd, and for no other element.", "The values leave out spin–orbit coupling.", "The remaining notes are on the crystal's structure and ground state.", "Without spin–orbit coupling, a narrow gap in r²SCAN+rVV10 of a compound of Sb, Te, Hg or Tl can be too wide as well as too narrow.", "With spin–orbit coupling a gap in r²SCAN+rVV10 is usually too narrow, so it needn't be nearer the real one than the gap without."], "structure": {"cell": {"a": 6.308, "c": 12.609}, "sites": [["Cd", "8d", 0.2721, 0.25, 0.125], ["Te", "4a", 0, 0, 0], ["Se", "4b", 0, 0, 0.5]], "relaxed_in": "r²SCAN+rVV10", "starting_structure": "a calculated one from the Alexandria database"}, "values": {"trapping_energy_eV": 0.0}, "ground_state": {"method": "r²SCAN+rVV10", "program": "our DFT code", "energy_above_hull_meV_per_atom": 7, "magnetic_order": "none"}, "notes_on_the_results": {"notes": ["The supercell has 48 atoms, and its images lie 11.8 Å apart. In that cell, at one mean-value k-point, away from Γ, VASP relaxed two starting distortions with PBEsol, in which none bound the electron, and then the likeliest of them with r²SCAN+rVV10. In r²SCAN+rVV10, at that k-point, the undistorted cell's lowest empty orbital is 45% on Cd, 29% on Te and 26% on Se, counting only what lies within spheres about the atoms, which would miss much of it if it is s-like.", "No self-trapped electron was found. From the likeliest starting structure it spread too far to count as localised in both functionals, even when the forces that it exerts on the atoms were artificially increased. So the trapping energy is given as 0. A large polaron, wider than the cell, isn't ruled out."]}, "run_times": {"this_property": ["Our DFT code, r²SCAN single point, 2 runs (8 atoms): 8 s (36 k-points) and 12 s (147 k-points) on 4 vCPUs (AMD EPYC).", "Our DFT code, r²SCAN single point with band energies, 2 runs (8 atoms, 36 k-points): 9 s (bands at 3 k-points) and 13 s (bands at 39 k-points) on 4 vCPUs (AMD EPYC).", "Our DFT code, r²SCAN DFPT Γ-point phonons, permittivity and Born charges with their ground state (8 atoms, 5×5×5 k-mesh, 7×7×7 k-mesh for the density and further k-points of its own for the field's response): 2.1 min on 16 vCPUs (AMD EPYC)."]}}